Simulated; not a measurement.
{"formula": "Bi3O4At", "space_group": "P4/mmm", "property": "relaxed structure and formation energy", "method": {"name": "r²SCAN", "program": "dft", "known_error": "On oxides and halides in our tests, it missed measured formation enthalpies by 0.07 eV per atom and volumes by 1% on average."}, "notes": ["A learned potential took the relaxation's first steps, and DFT finished it. No distortion of lower symmetry was looked for, except any that an order of spins or orbitals brings, so the crystal may be unstable against one.", "The values with spin–orbit coupling rest on a further run, with no atom moved. All the others leave it out. In our tests on four compounds of Pb, formation energies lay 0.12 eV per atom below measured enthalpies on average without the coupling, and 0.03 below with it.", "The hull is built from a list of measured and predicted phases of these elements, in the same method. Most of those were relaxed by a learned potential and then loosely by DFT, which in a few left the potential's cell as it was.", "A label such as Bi1 counts that element's sites, in the structure's order.", "Nearly all the compounds of At from which the hull is built are copies of like elements' compounds, so a missing competing phase is likelier than usual.", "Spin–orbit coupling, left out unless a result names it, is strong in At. In our r²SCAN tests it raised four astatides' formation energies by 0.2 eV per At atom, lowered KAtF₄'s by as much, and narrowed the astatides' gaps by up to 0.9 eV.", "Astatine has no stable isotope, so this crystal is radioactive.", "Its two gaps alone don't show whether spin–orbit coupling has inverted the bands.", "With spin–orbit coupling a gap in r²SCAN is usually too narrow, unless the bands are inverted, so it needn't be nearer the real one than the gap without."], "values": {"formation_energy_eV_per_atom": -1.169, "energy_above_hull_meV_per_atom": 26, "band_gap_eV": 0.93, "gap_is_direct": false, "least_direct_gap_eV": 1.5, "density_g_per_cm3": 9.47, "volume_Å3_per_atom": 19.76, "magnetic_order": "none", "formation_energy_with_spin_orbit_eV_per_atom": -0.973, "band_gap_with_spin_orbit_eV": 0.39, "least_direct_gap_with_spin_orbit_eV": 0.43, "dimensions_of_bonding": 3, "is_polar": false, "nearest_neighbours_Å": {"Bi–O": 2.26, "Bi–At": 3.73}, "neighbours": {"Bi1": "8 O at 2.48 Å [BiO₈ cube]", "Bi2": "4 O at 2.26 Å and 4 At at 3.73 Å", "O": "4 Bi (2 at 2.26 and 2 at 2.48 Å)", "At": "8 Bi at 3.73 Å"}, "shortest_distances_of_other_pairs_Å": {"Bi–Bi": 3.79}, "lowest_mixture_of_other_formulas": [{"formula": "Bi5O7At", "space_group": "Ibca", "share_of_atoms": 0.542, "formation_energy_eV_per_atom": -1.243, "structure_is_by_analogy": true}, {"formula": "Bi4O5At2", "space_group": "P2_1", "share_of_atoms": 0.458, "formation_energy_eV_per_atom": -1.138, "structure_is_by_analogy": true}], "energy_above_that_mixture_meV_per_atom": 26}, "structure": {"cell": {"a": 3.994, "c": 9.909}, "sites": [["Bi", "1a", 0, 0, 0], ["Bi", "2h", 0.5, 0.5, 0.2546], ["O", "4i", 0, 0.5, 0.1484], ["At", "1b", 0, 0, 0.5]], "relaxed_in": "r²SCAN", "before_relaxation": {"source": "a guess, made by putting other elements into another crystal's structure, with its cell estimated from like compounds, by learned potentials and a fit to DFT's volumes", "space_group": "P4/mmm", "cell": {"a": 4.003, "c": 9.91}, "sites": [["Bi", "1a", 0, 0, 0], ["Bi", "2h", 0.5, 0.5, 0.2537], ["O", "4i", 0, 0.5, 0.1473], ["At", "1b", 0, 0, 0.5]]}}, "notes_on_the_results": {"notes": ["Through its 8 O, Bi1 shares edges with 12 Bi. Through its 4 O, Bi2 shares edges with 4 Bi, and corners with 4 Bi (Bi–O–Bi 124°). That count leaves out At.", "The formation energy is relative to rhombohedral Bi, O₂ molecules and solid At₂ (a calculated form, as the solid has never been made).", "Another structure of this formula, one built by analogy with a form of Bi₃O₄I, in space group Pnna, lies 7 meV per atom below the crystal. That structure has a formation energy of −1.175 eV per atom and 21.7 Å³ per atom, and is listed with 32 atoms in its primitive cell. On its own mesh of k-points, that structure's gap is 2.3 eV in r²SCAN.", "The relaxed crystal is itself among the listed phases, one built by analogy with a form of Bi₃O₄Br.", "No moments survive from a start with parallel spins.", "The band gap is indirect, from R to Γ. The least direct gap lies at Γ.", "At its size, the gap in r²SCAN is typically 20 to 40% too narrow, by our tests, and can be under half the real one."]}, "run_times": {"relaxation_and_ground_state": ["The learned potential PET-MAD, first guess at the structure, which DFT may not use (8 atoms): 9 s on 4 vCPUs (AMD EPYC).", "r²SCAN single point, 2 runs (8 atoms): 7 s (100 k-points) and 30 s (64 k-points, spin-polarised) on 4 vCPUs (Intel Xeon).", "r²SCAN relaxation, 2 runs (8 atoms): 26 s (256 k-points, 2 steps) and 47 s (100 k-points, 8 steps) on 4 vCPUs (Intel Xeon).", "r²SCAN single point with band energies, 3 runs (8 atoms, 128 k-points): from 9 s (bands at 18 k-points) to 21 s (bands at 102 k-points) on 4 vCPUs (Intel Xeon), summing to 41 s.", "r²SCAN+SOC single point with band energies (8 atoms, 100 k-points, bands at 11 k-points): 61 s on 4 vCPUs (Intel Xeon).", "r²SCAN+SOC single point with band energies (8 atoms, 100 k-points, with a search for the band edges over many further k-points): 90 s on 16 vCPUs (Intel Xeon).", "Together these used 39 vCPU-minutes."]}}